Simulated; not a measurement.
{"subject": "Diffusion of one Ru adatom on Mo(110) with Ir in a quarter of its top layer", "series": ["Adatoms on Mo(110) with Ir in a quarter of its top layer, in which the adatom changes", "Ru adatoms on Mo(110), with a solute in a quarter of its top layer, in which the solute changes"], "substrate": "The cell has Ir₄Mo₆₀ and one adatom, in 10.89 × 10.89 Å at 109°, and is 22.2 Å high. It was cut from the bcc crystal (a = 3.143 Å in r²SCAN+rVV10), with close-packed rows along x, and its lowest 32 atoms are held. The added element's arrangement is a chosen model, p(2×2), and wasn't compared with others, such as mixed, clustered or misfitted ones. The clean slab was relaxed in each semilocal method, also from one random shake, which found nothing lower by over 0.02 eV. No other reconstruction was tried, whatever the real face does.", "method": {"r²SCAN+rVV10": "Plane-wave PAW in the DFT code, with a cutoff of 570 eV (the middle of a smooth one), 3 × 3 k-points centred on Γ, Gaussian smearing of 0.15 eV extrapolated to zero, and a dipole correction. Spin is collinear, with a free moment. Each site and saddle is converged to 0.03 eV/Å on DFT's own forces, and each saddle's DFT curvature along its path is negative or nearly zero, unless a doubt says otherwise. Forces had an SCF tolerance of 1e-6 eV an atom, which is looser than the default. Each energy had the default, and the program's search for lower electronic states.", "PBEsol": "Converged in the same way at its own lattice constant (-0.4%), with a cutoff of 420 eV. Its points began at r²SCAN+rVV10's, and it had no search of its own for other sites or paths.", "RPBE": "Converged in the same way at its own lattice constant (+1.0%), with a cutoff of 420 eV. Its points began at r²SCAN+rVV10's, and it had no search of its own for other sites or paths.", "search": "The learned potential PET-MAD-S v1.6.0 and then PET-OMat-S v1.0.0, corrected to this case's 27 r²SCAN+rVV10 points, proposed the structures. From 14 unlike places it found 2 sites and traced 4 paths between sites, and 6 exchanges with one surface atom, of which DFT followed the lowest if it came within about 0.6 eV of the hops. Every energy here is DFT's, but which sites a saddle joins, and the stability of each point in other directions, rest on that corrected potential. An exchange that DFT didn't follow can still end far below the adatom's lowest site.", "left_out": "The energies have no zero-point or thermal part, and no spin–orbit coupling. The cell is neutral, and the surface has no defects but those named."}, "known_errors": ["No measurement on a strained, capped, alloyed or partly covered metal was compared. Against 87 measured barriers on flat faces, mostly of metals, r²SCAN+rVV10's median error is 26% (0.08 eV), more often too high than too low, which misses our mark of 20%. Between cases that share an adatom or a substrate and differ by over 0.1 eV, it has the right order in 169 of 186 pairs, with a mean error of 47% of the mean difference. The measurements have errors too, and those of different laboratories sometimes differ severalfold. On the 67 that all three have, the median errors are 25% in r²SCAN+rVV10, 26% in PBEsol and 19% in RPBE.", "Against 26 measured adsorption energies of metal atoms, nearly all on metals, r²SCAN+rVV10's median error is 26% (0.53 eV; always guessing the measured median gives 15%), and it binds too strongly in 21. That misses our mark of 10%.", "A harder search from other starts, begun on another potential, was made for 24 random cases of this sort. It changed none of 31 barriers by over 0.03 eV, and 2 more had a value in only one of the searches. Rearranged structures are only met by chance, and it met one over 0.1 eV below the usual search's lowest in 1 of those cases. In one its lowest site was 1.6 eV (20%) higher.", "In 15 random cases on flat metals, two more layers with a finer k-mesh and more vacuum changed barriers by a mean of 0.01 eV (2% of their mean size) and at most 0.03 eV, and adsorption energies by a mean of 0.04 eV (1% or less of their mean size) and at most 0.14 eV. In 1 case the larger cell gave no barrier. In one more the two cells' lowest sites were unlike structures, 2.8 eV apart.", "In 11 random cases on flat metals, a wider cell changed barriers by a mean of 0.01 eV (3% of their mean size) and at most 0.07 eV, and adsorption energies by a mean of 0.04 eV (1% of their mean size) and at most 0.11 eV. In one more the two cells' lowest sites were unlike structures, 1.1 eV apart."], "meanings": "An adsorption energy is from the clean slab and the free atom, and is negative where the atom binds. A barrier for hopping is the highest saddle on the lowest route that was found from the adatom's lowest site to a copy of it, less that site's energy. A structure counts as rearranged, and not as a site, if an atom of the slab has left its place, or if the adatom lies over 2 Å below where it would touch the slab from above (by covalent radii).", "energies_eV": {"barrier for hopping, in the easiest direction": {"r²SCAN+rVV10": 0.882, "PBEsol": 0.88, "RPBE": 0.812}, "adsorption energy": {"r²SCAN+rVV10": -6.176, "PBEsol": -7.149, "RPBE": -5.699}}, "agreement_between_methods": ["The barrier for hopping spans 0.070 eV among these 3 methods, or 8% of their mean size.", "The adsorption energy spans 1.450 eV among these 3 methods, or 23% of their mean size.", "They agree on the sign of each energy that more than one of them gives."], "rates_per_second": {"about": "At 25, 100, 250 and 400 °C, for crossing one copy of that saddle from the site that its barrier counts from, by transition-state theory with no tunnelling or recrossing. Every method takes r²SCAN+rVV10's prefactors, which treat the adatom alone, on a held slab, as a quantum harmonic oscillator. The prefactors haven't been checked against measurements, and an error of 0.1 eV in a barrier changes a rate 49-fold at 25 °C and 5.6-fold at 400 °C.", "hopping, in the easiest direction": {"prefactor": "2.3e12, 2.3e12, 2.2e12, 2.2e12 (from vibrations of 2.1, 3.5 and 6.9 THz at the site, and 3.5 and 6.6 THz across the saddle)", "r²SCAN+rVV10": "2.8e-3, 2.8e0, 7.2e3, 5.6e5", "PBEsol": "3.0e-3, 2.9e0, 7.5e3, 5.8e5", "RPBE": "4.3e-2, 2.4e1, 3.4e4, 1.9e6", "fastest_over_slowest": "15, 8.8, 4.7, 3.3"}}, "routes_in_r²SCAN+rVV10": {"barrier for hopping, in the easiest direction": "Routes of this height span the whole plane. On the corrected potential one of them has 2 moves, of 2.9 and 2.6 Å, and advances by (-5.4, 0.0) Å."}, "sites_and_saddles_in_r²SCAN+rVV10": {"lowest site": {"place": "0.2 Å from a long bridge (the lattice's own site)", "nearest_neighbours_A": "2 Mo at 2.33", "height_over_the_clean_slab's_outermost_atom_A": 1.74, "most_displaced_atom_of_the_slab": "Mo, by 0.09 Å", "adatom's_Bader_charge_e": -0.42, "adatom's_Hirshfeld_moment_muB": 0.0, "change_in_the_work_function_eV": -0.33, "atoms_around_the_adatom_A": "Ru 0.00 0.00 0.00; Mo 0.73 1.45 -1.67; Mo -1.13 -1.18 -1.67; Ir 1.65 -1.17 -1.80; Mo -2.02 1.43 -1.77; Mo -0.16 0.11 -3.87; Mo 3.42 1.44 -1.83; Mo -0.22 -3.71 -1.83"}, "saddle of the hop": {"energy_over_the_lowest_site_eV": 0.882, "place": "a short bridge", "nearest_neighbours_A": "1 Mo at 2.25, 1 Mo at 2.35", "height_over_the_clean_slab's_outermost_atom_A": 1.75, "most_displaced_atom_of_the_slab": "Mo, by 0.18 Å", "adatom's_Bader_charge_e": -0.42, "adatom's_Hirshfeld_moment_muB": 0.58, "cell's_moment_muB": 0.73, "change_in_the_work_function_eV": -0.22, "adatom's_rough_share_of_the_motion_along_the_path": 0.9, "atoms_around_the_adatom_A": "Ru 0.00 0.00 0.00; Mo 1.48 -0.04 -1.70; Mo -1.48 -0.09 -1.82; Mo -0.37 -2.56 -1.65; Ir 0.49 2.57 -1.85; Mo -2.21 2.46 -1.71; Ir 2.33 -2.65 -1.88; Mo 0.50 -1.35 -3.89; Mo -0.41 1.20 -3.95"}, "other site 1": {"energy_over_the_lowest_site_eV": 0.123, "place": "a long bridge (the lattice's own site)", "nearest_neighbours_A": "1 Mo at 2.36, 1 Ir at 2.48, 2 Mo at 2.61", "height_over_the_clean_slab's_outermost_atom_A": 1.55, "most_displaced_atom_of_the_slab": "Ir, by 0.36 Å", "adatom's_Bader_charge_e": -0.42, "adatom's_Hirshfeld_moment_muB": 0.0, "change_in_the_work_function_eV": -0.23, "atoms_around_the_adatom_A": "Ru 0.00 0.00 0.00; Mo -1.02 -1.45 -1.56; Ir 1.11 1.58 -1.55; Mo 1.72 -1.25 -1.52; Mo -1.75 1.21 -1.52; Mo 0.01 0.01 -3.69; Mo -0.01 3.88 -1.56; Mo 3.66 1.28 -1.56"}}, "clean_surface": {"work_function_eV": {"r²SCAN+rVV10": 4.73, "PBEsol": 4.71, "RPBE": 4.44}, "top_layer's_d_band_centre_from_the_Fermi_level_eV": {"r²SCAN+rVV10": {"Ir": -2.23, "Mo": -0.3}}}, "free_atom": {"moment_muB": {"r²SCAN+rVV10": 4.0, "PBEsol": 4.0, "RPBE": 4.0}}, "run_times": ["r²SCAN+rVV10 relaxation of a bulk metal in the DFT code (1 atoms): 9 s on 8 vCPUs (AMD EPYC).", "r²SCAN+rVV10 relaxation of a clean slab (64 atoms): 574 s on 16 vCPUs (AMD EPYC).", "search for sites and paths on the learned potential PET-MAD-S v1.6.0 (65 atoms): 467 s on 8 vCPUs (AMD EPYC).", "r²SCAN+rVV10 single points that steer the search in the DFT code, 6 runs (65 atoms): 135 to 1,179 s each on 16 vCPUs (AMD EPYC, AMD EPYC 9755, Intel Xeon).", "search for sites and paths on the learned potential PET-OMat-S v1.0.0, corrected to the DFT points so far, 2 runs (65 atoms): 317 to 357 s each on 8 vCPUs (AMD EPYC, Intel Xeon).", "r²SCAN+rVV10 points that settle a minimum, and its search for lower states, in the DFT code, 2 runs (65 atoms): 1,598 to 1,617 s each on 16 vCPUs (AMD EPYC, Intel Xeon 6975P-C).", "r²SCAN+rVV10 points that settle a saddle, and its search for lower states, in the DFT code, 2 runs (65 atoms): 1,281 to 1,981 s each on 16 vCPUs (AMD EPYC 9755, Intel Xeon 6975P-C).", "r²SCAN+rVV10 single point of a clean slab, with the search for lower states, in the DFT code (64 atoms): 1,378 s on 16 vCPUs (Intel Xeon).", "r²SCAN+rVV10 states of a free atom in the DFT code (1 atoms): 60 s on 8 vCPUs (AMD EPYC).", "r²SCAN+rVV10 single points for the adatom's vibrations in the DFT code, 2 runs (65 atoms): 334 to 1,094 s each on 16 vCPUs (AMD EPYC, Intel Xeon).", "PBEsol relaxation of a bulk metal in the DFT code (1 atoms): 7 s on 8 vCPUs (AMD EPYC).", "PBEsol relaxation of a clean slab, 2 runs (64 atoms): 46 to 212 s each on 16 vCPUs (AMD EPYC).", "PBEsol single point of a clean slab, with the search for lower states, in the DFT code (64 atoms): 248 s on 16 vCPUs (Intel Xeon).", "PBEsol states of a free atom in the DFT code (1 atoms): 14 s on 8 vCPUs (AMD EPYC).", "PBEsol points that settle a minimum, and its search for lower states, in the DFT code, 2 runs (65 atoms): 270 to 394 s each on 16 vCPUs (AMD EPYC).", "PBEsol points that settle a saddle, and its search for lower states, in the DFT code, 2 runs (65 atoms): 559 to 742 s each on 16 vCPUs (AMD EPYC, Intel Xeon).", "RPBE relaxation of a bulk metal in the DFT code (1 atoms): 7 s on 8 vCPUs (AMD EPYC).", "RPBE relaxation of a clean slab, 2 runs (64 atoms): 26 to 262 s each on 16 vCPUs (AMD EPYC).", "RPBE single point of a clean slab, with the search for lower states, in the DFT code (64 atoms): 387 s on 16 vCPUs (AMD EPYC).", "RPBE states of a free atom in the DFT code (1 atoms): 16 s on 8 vCPUs (AMD EPYC).", "RPBE points that settle a minimum, and its search for lower states, in the DFT code, 2 runs (65 atoms): 324 to 378 s each on 16 vCPUs (AMD EPYC, Intel Xeon).", "RPBE points that settle a saddle, and its search for lower states, in the DFT code, 2 runs (65 atoms): 499 to 1,065 s each on 16 vCPUs (AMD EPYC, Intel Xeon)."]}